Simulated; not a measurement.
{"formula": "AgRuVO6", "space_group": "C2/c", "property": "orbital make-up of the electronic states", "method": {"name": "r²SCAN, with Löwdin's projections of the states", "program": "our DFT code", "known_error": "In our tests on 61 crystals, our DFT code and VASP agreed within 0.05 eV on a centre and 1 point on a share nine times in ten, but another choice of orbitals often changes a share by 10 to 60% of itself, and typically moves a centre by 0.1 eV, or by 0.3 for an early metal's d and 0.7 for a metal's p."}, "notes": ["Our DFT code projects the states on free atoms' orbitals, made orthogonal by Löwdin's method, and our own script averages over energy, so counts and shares are approximate.", "A shell's centre is the mean energy of the middle 80% of its filled states, over all its element's atoms, and its marks are the means around their 10% and 90% points. Its count includes its share of the bonds, so a formally empty shell has one too.", "What a shell has below the lowest energy that is counted, as in the 2s bands of N, O and F, is left out, so its count can be short.", "Energies are from the valence-band top, and states are counted down to −12 eV. A shell may have gaps between its marks, so its centre is a mean and needn't be a level. Weight in a distant band can pull a mark far out, and the centre too.", "The shares of the highest filled and the lowest empty state are means over any states that are degenerate with them. Those within 0.3 eV can differ, since a flatter band nearby can outweigh that state.", "The rest of the states lies in shells that aren't named, such as most elements' outer s, or in no orbital, as between the atoms. Most metals' empty p shells aren't projected on, so their neighbours' counts and shares take in part of that weight.", "The remaining notes are on the crystal's structure and ground state.", "r²SCAN can choose the wrong magnetic order, or give one to a crystal that really has none."], "caution": "The crystal's structure or ground state is in some doubt; see the notes after the results.", "values": {"filled_shells": {"Ag 4d": {"electrons_per_atom": 9.4, "centre_eV": -2.96, "lower_mark_eV": -5.3, "upper_mark_eV": -1.1}, "Ru 4d": {"electrons_per_atom": 5.5, "centre_eV": -4.57, "lower_mark_eV": -6.7, "upper_mark_eV": -0.6}, "V 3d": {"electrons_per_atom": 2.9, "centre_eV": -4.32, "lower_mark_eV": -6.5, "upper_mark_eV": -1.3}, "O 2p": {"electrons_per_atom": 4.8, "centre_eV": -3.69, "lower_mark_eV": -6.4, "upper_mark_eV": -1.2}}, "shares_within_0.3_eV_of_the_valence_band_top_percent": {"O 2p": 53, "Ru 4d": 22, "Ag 4d": 17, "V 3d": 4, "the rest": 3}, "shares_within_0.3_eV_of_the_conduction_band_bottom_percent": {"O 2p": 40, "Ag 4d": 30, "Ru 4d": 15, "V 3d": 11, "the rest": 5}, "shares_of_the_highest_filled_state_percent": {"O 2p": 57, "Ag 4d": 29, "Ru 4d": 6, "V 3d": 6, "the rest": 3}, "shares_of_the_lowest_empty_state_percent": {"Ag 4d": 39, "O 2p": 37, "Ru 4d": 10, "V 3d": 9, "the rest": 6}}, "structure": {"cell": {"a": 4.97, "b": 8.825, "c": 9.364, "beta": 91.01}, "sites": [["Ag", "4a", 0, 0, 0], ["Ru", "4e", 0, 0.3541, 0.25], ["V", "4e", 0, 0.684, 0.25], ["O", "8f", 0.1407, 0.4776, 0.8596], ["O", "8f", 0.1828, 0.17, 0.8645], ["O", "8f", 0.1987, 0.2073, 0.3591]], "relaxed_in": "r²SCAN", "starting_structure": "a calculated one from the Alexandria database"}, "ground_state": {"method": "r²SCAN", "program": "our DFT code", "energy_above_hull_meV_per_atom": 66, "magnetic_order": "antiferromagnetic", "kind_of_order_is_decided_in_this_method": false}, "notes_on_the_results": {"notes": ["The remaining notes are on the crystal's structure and ground state.", "The crystal's relaxation began in space group P-31c with 18 atoms in the primitive cell, and didn't keep that symmetry.", "The magnetic order is undecided, since the states that were compared may fill their orbitals differently.", "Against the structure on which the magnetic orders were first compared, the lowest one's relaxation strains the crystal by up to 1.6% and shifts atoms by up to 0.20 Å.", "Without a U, the gap in r²SCAN of a compound with moments on an open d shell can be several times too narrow.", "The ground state leaves out spin–orbit coupling, which is strong on Ru, and can change or remove the moments, and with them the order and any gap."]}, "run_times": {"this_property": ["Our DFT code, r²SCAN single point with density of states (36 atoms, 112 k-points, 462-point k-mesh for the density of states, spin-polarised): 2.9 min on 16 vCPUs (AMD EPYC)."]}}